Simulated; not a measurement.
{"formula": "Na2CaMgSb2", "space_group": "Pmc2_1", "property": "electric field gradients and quadrupole couplings", "method": {"name": "r²SCAN+rVV10", "program": "dft", "known_error": "In our tests on 74 crystals, 83 quadrupole couplings of various elements lay typically 10% from the measured ones, and within 25% four times in five, though small ones can be far off."}, "notes": ["The gradients are for atoms at rest. Vzz is the tensor's principal value of largest size. A coupling is the size of eQVzz/h, for the isotope's tabulated quadrupole moment Q (Stone, IAEA, INDC(NDS)-0833, 2021). A site's number counts its element's sites in the structure's order.", "Spin–orbit coupling is left out, which can move the gradients at and beside Sb. In our tests it moved some heavy elements' by next to nothing, and Bi's in Bi₂Se₃ by over half.", "The remaining notes are on the crystal's structure and ground state.", "The gap in r²SCAN+rVV10 is typically 20 to 30% too narrow, by our tests.", "With spin–orbit coupling a gap in r²SCAN+rVV10 is usually too narrow, so it needn't be nearer the real one than the gap without."], "caution": "Some of these results are doubtful; see the notes after them.", "values": {"sites": {"Na1": {"Vzz_1e21_V_per_m2": -0.55, "asymmetry": 0.64, "isotope": "23Na", "quadrupole_coupling_size_MHz": 1.37, "highest_NQR_line_MHz": 0.733}, "Na2": {"Vzz_1e21_V_per_m2": 0.22, "asymmetry": 0.3, "isotope": "23Na", "quadrupole_coupling_size_MHz": 0.555, "highest_NQR_line_MHz": 0.282}, "Ca": {"Vzz_1e21_V_per_m2": 0.96, "asymmetry": 0.31, "isotope": "43Ca", "quadrupole_coupling_size_MHz": 0.948, "highest_NQR_line_MHz": 0.201}, "Mg": {"Vzz_1e21_V_per_m2": 0.83, "asymmetry": 0.97, "isotope": "25Mg", "quadrupole_coupling_size_MHz": 4.01, "highest_NQR_line_MHz": 1.07}, "Sb1": {"Vzz_1e21_V_per_m2": -7.56, "asymmetry": 0.02, "Vzz_axis": "at 87° to its shortest bond (to Mg)", "isotope": "121Sb", "quadrupole_coupling_size_MHz": 99.3, "highest_NQR_line_MHz": 29.8}, "Sb2": {"Vzz_1e21_V_per_m2": 7.22, "asymmetry": 0.89, "Vzz_axis": "at 13° to its shortest bond (to Mg)", "isotope": "121Sb", "quadrupole_coupling_size_MHz": 94.8, "highest_NQR_line_MHz": 25.5}}}, "structure": {"cell": {"a": 4.706, "b": 9.037, "c": 7.773}, "sites": [["Na", "2a", 0, 0.1656, 0], ["Na", "2b", 0.5, 0.0827, 0.3184], ["Ca", "2a", 0, 0.4437, 0.3605], ["Mg", "2b", 0.5, 0.3129, 0.7021], ["Sb", "2a", 0, 0.1629, 0.601], ["Sb", "2b", 0.5, 0.3819, 0.0749]], "relaxed_in": "r²SCAN+rVV10", "starting_structure": "a calculated one, made by putting other elements into a structure from the Materials Project or the Crystallography Open Database and relaxing it with the learned potential PET-OMat"}, "ground_state": {"method": "r²SCAN+rVV10", "program": "dft", "energy_above_hull_meV_per_atom": 0, "magnetic_order": "none"}, "notes_on_the_results": {"notes": ["By Löwdin's projections, Sb1's p orbital along the axis of Vzz holds 1.62 electrons, and the two across it 1.57 each on average; Sb2's p orbital along the axis of Vzz holds 1.53 electrons, and the two across it 1.54 each on average. These counts move charge from anions to cations, so they compare only between sites with like neighbours, and to about 0.03 electron. In our tests an imbalance of under 0.2 electron followed the gradient poorly.", "Where the asymmetry is near 1, Vzz's sign and axis say little."]}, "run_times": {"this_property": ["r²SCAN+rVV10 single point with electric field gradients (12 atoms, 128 k-points): 67 s on 4 vCPUs (Intel Xeon).", "r²SCAN+rVV10 single point (12 atoms, 128 k-points): 84 s on 4 vCPUs (Intel Xeon).", "Together these used 10 vCPU-minutes."]}}